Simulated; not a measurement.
{"formula": "InCrAsO6", "space_group": "P4_2nm", "property": "magnetic ground state among collinear orders", "method": {"name": "r²SCAN+U (U = 1 eV on Cr)", "program": "dft", "known_error": "On oxides and halides with a U in our tests, it told rightly whether a magnet has a net moment or is an antiferromagnet in 158 of 184, missed measured ordered moments by 0.3 μB on average, and gave an order to 10 of 11 that really have none. Its competing phases and elements may have used any of our builds. Put on one zero, their energies agreed within 0.13 meV per atom in nine of ten, but about one magnetic run in fifty ended in another state."}, "notes": ["The moments are spins alone, and a site's is that within a sphere whose radius is about 0.4 of its atom's shortest bond.", "A label such as O2 counts that element's sites, in the structure's order."], "caution": "Some of these results are doubtful; see the notes after them.", "structure": {"cell": {"a": 4.548, "c": 9.026}, "sites": [["In", "2a", 0, 0, 0], ["Cr", "2a", 0, 0, 0.3306], ["As", "2a", 0, 0, 0.6638], ["O", "4c", 0.1767, 0.1767, 0.5041], ["O", "4c", 0.2036, 0.2036, 0.8133], ["O", "4c", 0.2166, 0.2166, 0.1777]], "relaxed_in": "r²SCAN+U (U = 1 eV on Cr)", "starting_structure": "a calculated one from the Alexandria database"}, "values": {"magnetic_order": "ferromagnetic", "kind_of_order_is_decided_in_this_method": true, "net_moment_μB_per_formula_unit": 2.0, "magnetisation_T": 0.25, "site_moments_μB": {"Cr": 1.83, "O2": -0.08}, "list_of_orders": [{"order": "parallel spins", "energy_meV_per_magnetic_atom": 0}, {"order": "spins opposed in 1/4 of the Cr–Cr pairs at 4.55 Å and 1/4 at 5.54 Å", "energy_meV_per_magnetic_atom": 3.8}, {"order": "spins opposed in none of the Cr–Cr pairs at 4.55 Å and half at 5.54 Å", "energy_meV_per_magnetic_atom": 5.6}, {"order": "spins opposed in half of the Cr–Cr pairs at 4.55 Å and half at 5.54 Å", "energy_meV_per_magnetic_atom": 7.0}, {"order": "spins opposed in all of the Cr–Cr pairs at 4.55 Å and half at 5.54 Å", "energy_meV_per_magnetic_atom": 8.3}]}, "ground_state": {"method": "r²SCAN+U", "program": "dft", "energy_above_hull_meV_per_atom": 127}, "notes_on_the_results": {"notes": ["By their coarse meshes of k-points, the list's energies can be several meV off.", "This is the lowest state found from 14 collinear starts. The list's distances and energies, per Cr, are from rougher runs with fewer k-points, on the structure relaxed from parallel spins. With the two compared states relaxed and with the full k-points, the best other state of short period (spins opposed in all of the pairs at 4.55 Å and half at 5.54 Å) lies 8.9 meV per Cr higher. An order that turns over less often, as with two layers up and two down, or unevenly, as with one spin in four, lies closer to parallel spins, at +3.8 meV per Cr with the full k-points, but isn't counted as the best other state. At least one more order whose period is longer than the shortest in its direction lies closer too, and isn't counted either. The list leaves out further states, from +11.2 up.", "The electrons with a U may settle in several states, and this is the lowest that a search found in this cell.", "In our tests on oxides of tetravalent or pentavalent Cr, so narrow a gap in r²SCAN with a U was typically a quarter of HSE06's. So it may be several times too narrow, though the only one that we could set against measurement was too wide."]}}